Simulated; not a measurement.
{"property": "hyperfine couplings of a paramagnetic defect, as ESR and ENDOR would see them", "host": "4H-SiC", "formula": "SiC", "defect": "N on a site of C next to P on a site of C", "symbol": "N_C–P_C", "charge": 1, "spin_S": "1/2", "lies_on": "the hexagonal site of C and the hexagonal site of C", "method": "Every coupling is calculated by DFT, and not measured, in the plane-wave PAW program VASP 6.6.1 (a patched build), with the tensors as in Szász, Hornos, Marsman and Gali (Phys. Rev. B 88, 075202). Each is under its method's name: the screened hybrid HSE06; DD-PBE0, an unscreened hybrid with a share of 1/ε∞ = 0.151 of exact exchange (with ε∞ from r²SCAN in our DFT code); the meta-GGA r²SCAN; or the GGA PBEsol. With less exact exchange a trapped carrier tends to spread further. The cell has 160 sites, on r²SCAN's lattice from our DFT code, with the Γ point alone, a cutoff of 400 eV and the PAW files C, N, P_GW and Si_GW. The starting structure and the spin came from an earlier search over sites, shapes and spins, in r²SCAN and HSE06 in our DFT code. HSE06 relaxed it at that spin, aiming at forces under 0.05 eV/Å. Each method was then made self-consistent at that one structure and spin, from HSE06's orbitals. To show the one k-point's error, which is probably smaller in the hybrids, PBEsol was also run on a 2×2×2 Monkhorst–Pack mesh. The contact term includes VASP's perturbative term for the core's polarisation at C and N, which VASP finds with a GGA's potential in every method. It leaves out the frozen core's polarisation at P and Si. The calculation is scalar-relativistic, with no spin–orbit coupling, and so has no g shift and no orbital term. It has no vibrations either. Nuclear spins, moments and abundances are from EasySpin's table, after Stone (IAEA INDC(NDS)-0658 and 0650).", "lab_check": "For nuclei other than transition-metal guests' own, the method passed its check against 73 measured couplings of 45 centres: HSE06's median error in a coupling's size was 7%, with 65 within 30%. DD-PBE0's was 7%, r²SCAN's 10% and PBEsol's 19%. HSE06's median error in 16 measured quadrupole couplings' sizes was 8%, and 58 of 71 centres had the point group of their source's model. Signs weren't checked, and many of the measured values were read from abstracts or from others' tables. Another 8 measured centres have no finished calculation.", "known_error": "In tests in HSE06 on a few centres, the largest coupling of the atom with the most spin changed by up to 7% in a cell twice as large (5 centres, in SiC, AlN, Si₃N₄ and HfO₂), by up to 3% with a higher cutoff and finer grids (9 centres), and by under 1% when relaxed further (10). In the first two of those tests, weaker couplings changed by up to 11% and 6%. All of those were at the Γ point. For five more centres in smaller cells of InGaZnO₄, In₂O₃ and ZnO, three of them at a mean-value point, the higher cutoff and finer grids changed none by over 4%. In narrower gaps the spin reaches further, and the errors are larger: for Se⁺ in Si, in PBEsol, 512 sites on a mesh changed the nearest Si's coupling by about 20%, and a weaker one by over a factor of two. Each PAW file was tested on a few small radicals or free ions, against all-electron X2C in PySCF in the same functional, with the coupling's operator by our own code. Each isotope below has VASP's error in a for the worst test with s-like spin, and for the worst with pure p or d spin, whose a comes from polarisation alone, where there was such a test. Those errors are percentages of the all-electron HSE06 value, and a positive one lies on the side away from zero. With p or d spin, much of r²SCAN's and PBEsol's difference from HSE06 in a is this error in the core's treatment, so b and the atoms' spins compare the functionals more fairly. The field gradients weren't tested in that way. Quadrupole couplings of B, Zn, Ga, Ge and In may be somewhat off. Searching 61 defects again, with three times the random moves, found a lower state at 7 of their 183 stable charges (4%).", "definitions": "Couplings are for H = S·A·I, with the state's whole spin S, and include the sign of the isotope's magnetic moment. The isotropic part a is the contact term. The axial part b is half of the dipolar principal value of largest size, so an axial tensor has a + 2b along its axis and a − b across it. At g = 2, 28.0 MHz splits a line by 1 mT. Vzz is the electric field gradient's principal value of largest size, and η is |Vxx − Vyy|/|Vzz|. In the methods other than HSE06, b and Vzz are from the principal values whose axes lie nearest to HSE06's. An atom's spin is the net spin, in electrons, of all the space that is nearer to it than to any other atom, so a vacancy's is shared among its neighbours. The parts by angular momentum are those within its PAW sphere, which misses much of a diffuse orbital and can take in some of a neighbour's. Places are in Å from the defect's middle. They and the axes are in the Cartesian frame of the primitive cell below. A small v is a vacancy.", "notes": ["In PBEsol the largest coupling of the atom with the most spin differs between the one k-point and the mesh by 25% of the larger, so the other methods' values may be rough too."], "structure_in_HSE06": {"in_words": "One P lies on a 4-fold site of C, with 4 Si at 2.15 to 2.20 Å. One N lies on a 4-fold site of C, with 4 Si at 1.88 to 1.90 Å. Those two atoms are 3.05 Å apart.", "atoms_as_element_x_y_z_spin": ["P -1.52 -0.04 0.03 0.02", "N 1.52 0.04 -0.03 0.05", "Si 0.26 -1.09 0.78 0.23", "Si 1.46 1.80 0.62 0.02", "Si 1.47 0.01 -1.93 0.01", "Si 3.00 -0.94 0.66 0.09", "Si -1.62 1.99 0.72 0.01", "Si -1.62 0.00 -2.13 0.00", "Si -3.33 -1.01 0.71 0.00"]}, "spin_on_all_atoms_by_element": {"HSE06": {"C": 0.25, "N": 0.06, "P": 0.01, "Si": 0.68}, "DD-PBE0": {"C": 0.26, "N": 0.05, "P": 0.02, "Si": 0.68}, "r²SCAN": {"C": 0.26, "N": 0.06, "P": 0.01, "Si": 0.67}, "PBEsol": {"C": 0.27, "N": 0.05, "P": 0.02, "Si": 0.67}, "PBEsol on the mesh": {"C": 0.3, "N": 0.05, "P": 0.01, "Si": 0.64}}, "isotopes": {"³¹P": {"I": "1/2", "γ/2π_MHz/T": 17.251, "natural_abundance_percent": 100.0, "tests_on_radicals": {"with s-like spin": {"all_electron_a_in_HSE06_MHz": 1159, "VASP's_error_percent": {"HSE06": 2, "r²SCAN": -4, "PBEsol": 3}}, "with pure p spin": {"all_electron_a_in_HSE06_MHz": 131, "VASP's_error_percent": {"HSE06": 14, "r²SCAN": -21, "PBEsol": 31}}, "VASP's_error_in_b_in_HSE06_percent": -1}}, "¹⁴N": {"I": "1", "γ/2π_MHz/T": 3.078, "Q_barn": 0.02044, "natural_abundance_percent": 99.632, "tests_on_radicals": {"with s-like spin": {"all_electron_a_in_HSE06_MHz": 127, "VASP's_error_percent": {"HSE06": 2, "r²SCAN": 13, "PBEsol": 5}}, "with pure p spin": {"all_electron_a_in_HSE06_MHz": 26.2, "VASP's_error_percent": {"HSE06": 6, "r²SCAN": 67, "PBEsol": 22}}, "VASP's_error_in_b_in_HSE06_percent": 3}}, "²⁹Si": {"I": "1/2", "γ/2π_MHz/T": -8.465, "natural_abundance_percent": 4.6832, "tests_on_radicals": {"with s-like spin": {"all_electron_a_in_HSE06_MHz": -416, "VASP's_error_percent": {"HSE06": 1, "r²SCAN": -5, "PBEsol": 2}}, "with pure p spin": {"all_electron_a_in_HSE06_MHz": -145, "VASP's_error_percent": {"HSE06": 3, "r²SCAN": -15, "PBEsol": 8}}, "VASP's_error_in_b_in_HSE06_percent": -1}}, "¹³C": {"I": "1/2", "γ/2π_MHz/T": 10.708, "natural_abundance_percent": 1.07, "tests_on_radicals": {"with s-like spin": {"all_electron_a_in_HSE06_MHz": 288, "VASP's_error_percent": {"HSE06": 1, "r²SCAN": 9, "PBEsol": 5}}, "with pure p spin": {"all_electron_a_in_HSE06_MHz": 83.2, "VASP's_error_percent": {"HSE06": 5, "r²SCAN": 40, "PBEsol": 19}}, "VASP's_error_in_b_in_HSE06_percent": 3}}}, "about_the_shells": "No symmetry was imposed on the runs. The approximate point group has those of the crystal's operations that keep the nearby atoms within 0.07 Å (0.2 Å in a flexible network, if its bonds match), and the main spins and their couplings within 15%, in HSE06 or on a mesh if one was run. Spins and tensors are averaged over it, since the supercell and its k-point often have less symmetry than the defect. Where they split like nuclei by more than that, the group found is too low. A shell is the nuclei of one element that lie about as far from the defect's middle and whose principal values match within about 5% of the largest, by symmetry or by chance. Its values are their mean, and its place, neighbours and axis are those of one of them. Only the defect's own atoms, those with the most spin and the most strongly coupled are given, and none that lies nearly as close to the defect's image in the next cell. The values are for one frozen structure, whose spin can be gathered on fewer atoms than ESR finds. A real centre that hops or tunnels between like distortions shows their average, and one on another of the host's sites may differ.", "approximate_point_group": "C1", "shells": [{"nucleus": "³¹P", "count": 1, "role": "the defect's own", "place_Å": "-1.52 -0.04 0.03", "from_the_nearest_atom_with_the_most_spin_Å": 2.2, "neighbours": "4 Si at 2.15 to 2.20 Å", "spin_on_each_atom": {"HSE06": 0.015, "DD-PBE0": 0.015, "r²SCAN": 0.015, "PBEsol": 0.017, "PBEsol on the mesh": 0.013}, "spin_in_its_sphere_in_HSE06": {"s": 0.005, "p": 0.004, "d": 0.001}, "isotropic_a_MHz": {"HSE06": 112, "DD-PBE0": 112, "r²SCAN": 105, "PBEsol": 115, "PBEsol on the mesh": 98.5}, "axial_b_MHz": {"HSE06": 3.34, "DD-PBE0": 3.29, "r²SCAN": 3.12, "PBEsol": 3.18, "PBEsol on the mesh": 3.38}, "principal_values_in_HSE06_MHz": [118, 110, 107], "axis_of_b_in_HSE06": "0.63 -0.11 0.77"}, {"nucleus": "¹⁴N", "count": 1, "role": "the defect's own", "place_Å": "1.52 0.04 -0.03", "from_the_nearest_atom_with_the_most_spin_Å": 1.88, "neighbours": "4 Si at 1.88 to 1.90 Å", "spin_on_each_atom": {"HSE06": 0.055, "DD-PBE0": 0.052, "r²SCAN": 0.056, "PBEsol": 0.046, "PBEsol on the mesh": 0.046}, "spin_in_its_sphere_in_HSE06": {"s": 0.016, "p": 0.018}, "isotropic_a_MHz": {"HSE06": 53.4, "DD-PBE0": 52.1, "r²SCAN": 53.0, "PBEsol": 47.4, "PBEsol on the mesh": 41.1}, "core's_part_of_a_in_HSE06_MHz": -0.23, "axial_b_MHz": {"HSE06": 1.39, "DD-PBE0": 1.31, "r²SCAN": 1.48, "PBEsol": 1.1, "PBEsol on the mesh": 1.2}, "principal_values_in_HSE06_MHz": [56.2, 52.1, 51.9], "axis_of_b_in_HSE06": "0.28 0.72 -0.64", "quadrupole_coupling_eQVzz/h_MHz": {"HSE06": -0.75, "DD-PBE0": -0.75, "r²SCAN": -0.76, "PBEsol": -0.74, "PBEsol on the mesh": -0.72}, "η_in_HSE06": 0.49}, {"nucleus": "²⁹Si", "count": 1, "role": "the one with the most spin in HSE06", "place_Å": "0.26 -1.09 0.78", "neighbours": "2 C at 1.85 Å, 1 N at 1.88 Å and 1 P at 2.20 Å", "spin_on_each_atom": {"HSE06": 0.231, "DD-PBE0": 0.219, "r²SCAN": 0.232, "PBEsol": 0.183, "PBEsol on the mesh": 0.185}, "spin_in_its_sphere_in_HSE06": {"s": 0.011, "p": 0.066, "d": 0.024}, "isotropic_a_MHz": {"HSE06": -93.4, "DD-PBE0": -84.9, "r²SCAN": -98.9, "PBEsol": -67.9, "PBEsol on the mesh": -105}, "axial_b_MHz": {"HSE06": -24.7, "DD-PBE0": -23.5, "r²SCAN": -25.0, "PBEsol": -19.8, "PBEsol on the mesh": -18.8}, "principal_values_in_HSE06_MHz": [-143, -68.9, -68.5], "axis_of_b_in_HSE06": "0.93 -0.28 0.23"}, {"nucleus": "¹³C", "count": 1, "place_Å": "-0.07 -0.89 2.59", "from_the_nearest_atom_with_the_most_spin_Å": 1.85, "neighbours": "4 Si at 1.85 to 1.89 Å", "spin_on_each_atom": {"HSE06": 0.039, "DD-PBE0": 0.038, "r²SCAN": 0.039, "PBEsol": 0.035, "PBEsol on the mesh": 0.037}, "spin_in_its_sphere_in_HSE06": {"s": 0.008, "p": 0.008}, "isotropic_a_MHz": {"HSE06": 56.2, "DD-PBE0": 55.1, "r²SCAN": 59.1, "PBEsol": 52.2, "PBEsol on the mesh": 40.2}, "core's_part_of_a_in_HSE06_MHz": -0.25, "axial_b_MHz": {"HSE06": 2.13, "DD-PBE0": 2.03, "r²SCAN": 2.17, "PBEsol": 1.76, "PBEsol on the mesh": 2.17}, "principal_values_in_HSE06_MHz": [60.5, 54.4, 53.7], "axis_of_b_in_HSE06": "-0.50 0.20 0.84"}, {"nucleus": "²⁹Si", "count": 1, "place_Å": "1.47 -3.57 0.64", "from_the_nearest_atom_with_the_most_spin_Å": 2.76, "neighbours": "4 C at 1.87 to 1.89 Å", "spin_on_each_atom": {"HSE06": 0.047, "DD-PBE0": 0.045, "r²SCAN": 0.044, "PBEsol": 0.04, "PBEsol on the mesh": 0.038}, "spin_in_its_sphere_in_HSE06": {"s": 0.003, "p": 0.002, "d": 0.009}, "isotropic_a_MHz": {"HSE06": -28.3, "DD-PBE0": -28.1, "r²SCAN": -27.1, "PBEsol": -28.0, "PBEsol on the mesh": -24.4}, "axial_b_MHz": {"HSE06": -1.1, "DD-PBE0": -1.12, "r²SCAN": -0.91, "PBEsol": -1.15, "PBEsol on the mesh": -1.01}, "principal_values_in_HSE06_MHz": [-30.5, -27.3, -27.1], "axis_of_b_in_HSE06": "0.08 0.77 0.64"}, {"nucleus": "¹³C", "count": 1, "caution": "Some of these results are doubtful; see the notes after them.", "place_Å": "3.00 -2.68 -0.01", "from_the_nearest_atom_with_the_most_spin_Å": 3.26, "neighbours": "4 Si at 1.87 to 1.89 Å", "spin_on_each_atom": {"HSE06": 0.029, "DD-PBE0": 0.028, "r²SCAN": 0.029, "PBEsol": 0.027, "PBEsol on the mesh": 0.026}, "spin_in_its_sphere_in_HSE06": {"s": 0.003, "p": 0.006}, "isotropic_a_MHz": {"HSE06": 24.4, "DD-PBE0": 24.2, "r²SCAN": 27.4, "PBEsol": 23.6, "PBEsol on the mesh": 10.2}, "core's_part_of_a_in_HSE06_MHz": -0.54, "axial_b_MHz": {"HSE06": 1.7, "DD-PBE0": 1.64, "r²SCAN": 1.89, "PBEsol": 1.49, "PBEsol on the mesh": 1.85}, "principal_values_in_HSE06_MHz": [27.8, 22.9, 22.4], "axis_of_b_in_HSE06": "0.69 -0.47 -0.55", "notes_on_the_results": {"caution": ["Between the one k-point and the mesh, PBEsol differs by over a third in this shell's largest hyperfine coupling, so every method is rough there."]}}, {"nucleus": "²⁹Si", "count": 1, "caution": "Some of these results are doubtful; see the notes after them.", "place_Å": "1.46 1.80 0.62", "from_the_nearest_atom_with_the_most_spin_Å": 3.14, "neighbours": "3 C at 1.86 to 1.87 Å and 1 N at 1.88 Å", "spin_on_each_atom": {"HSE06": 0.02, "DD-PBE0": 0.021, "r²SCAN": 0.02, "PBEsol": 0.024, "PBEsol on the mesh": 0.017}, "spin_in_its_sphere_in_HSE06": {"s": 0.002, "p": 0.007, "d": 0.002}, "isotropic_a_MHz": {"HSE06": -21.8, "DD-PBE0": -23.1, "r²SCAN": -24.0, "PBEsol": -25.7, "PBEsol on the mesh": -14.3}, "axial_b_MHz": {"HSE06": -2.31, "DD-PBE0": -2.45, "r²SCAN": -2.4, "PBEsol": -2.61, "PBEsol on the mesh": -1.92}, "principal_values_in_HSE06_MHz": [-26.4, -19.6, -19.3], "axis_of_b_in_HSE06": "0.22 0.58 0.79", "notes_on_the_results": {"caution": ["Between the one k-point and the mesh, PBEsol differs by over a third in this shell's largest hyperfine coupling, so every method is rough there."]}}, {"nucleus": "²⁹Si", "count": 1, "place_Å": "3.00 -0.94 0.66", "from_the_nearest_atom_with_the_most_spin_Å": 2.74, "neighbours": "3 C at 1.87 to 1.89 Å and 1 N at 1.90 Å", "spin_on_each_atom": {"HSE06": 0.089, "DD-PBE0": 0.086, "r²SCAN": 0.088, "PBEsol": 0.075, "PBEsol on the mesh": 0.072}, "spin_in_its_sphere_in_HSE06": {"p": 0.013, "d": 0.015}, "isotropic_a_MHz": {"HSE06": 3.46, "DD-PBE0": 2.06, "r²SCAN": 2.71, "PBEsol": -3.62, "PBEsol on the mesh": -1.38}, "axial_b_MHz": {"HSE06": -5.56, "DD-PBE0": -5.47, "r²SCAN": -5.54, "PBEsol": -4.95, "PBEsol on the mesh": -4.61}, "principal_values_in_HSE06_MHz": [9.57, 8.48, -7.67], "axis_of_b_in_HSE06": "0.99 0.15 -0.01"}], "agreement_between_methods": {"about": "Each is against HSE06. The overlap is 1 − Σ|s − s′|/Σ(|s| + |s′|) over all atoms, and is 1 where their spins are the same. The counts and the mean are over the shells above that have a principal value of 5 MHz or more in HSE06, and the mean is of the changes' sizes, in the principal value whose axis lies nearest to that of HSE06's largest.", "DD-PBE0": {"overlap_of_the_atoms'_spins": 0.97, "shells_with_the_same_sign_of_a": "8 of 8", "same_strongest_shell": true, "mean_change_in_the_largest_principal_value_percent": 5}, "r²SCAN": {"overlap_of_the_atoms'_spins": 0.99, "shells_with_the_same_sign_of_a": "8 of 8", "same_strongest_shell": true, "mean_change_in_the_largest_principal_value_percent": 6}, "PBEsol": {"overlap_of_the_atoms'_spins": 0.9, "shells_with_the_same_sign_of_a": "7 of 8", "same_strongest_shell": false, "mean_change_in_the_largest_principal_value_percent": 19}}, "host_crystal": {"space_group": "P6_3mc", "primitive_cell_Å": ["3.0779 0.0000 0.0000", "-1.5390 2.6655 0.0000", "0.0000 0.0000 10.0772"], "supercell_matrix": [[0, 4, 0], [2, -1, -1], [-5, -2, 0]], "nearest_image_Å": 12.3}, "run_times": ["a rough start in PBEsol or PBEsol+U, an HSE06 relaxation, and the couplings in HSE06 and then in the three other methods, and in PBEsol on a mesh, in VASP (160 atoms): 4,163 s on 16 vCPUs (AMD EPYC)."]}